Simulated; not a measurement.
{"formula": "MgAuZn", "space_group": "P6_3/mmc", "property": "relaxed structure and formation energy", "method": {"name": "r²SCAN", "program": "our DFT code", "known_error": "On alloys and other crystals with few anions or none in our tests, it missed measured formation enthalpies by 0.05 eV per atom and volumes by 1.5% on average. Its competing phases and elements may have used any of our builds. Put on one zero, their energies agreed within 0.13 meV per atom in nine of ten, but about one magnetic run in fifty ended in another state."}, "notes": ["A learned potential took the relaxation's first steps, and DFT finished it. No distortion of lower symmetry was looked for, except any that an order of spins or orbitals brings, so the crystal may be unstable against one.", "The values with spin–orbit coupling rest on a further run, with no atom moved. All the others leave it out. In our tests on six compounds, our DFT code and VASP differed by 0.01 eV per atom on average in the coupling's effect on the formation energy.", "The hull is built from a list of measured and predicted phases of these elements, in the same method. Most of those were relaxed by a learned potential and then loosely by DFT, which in a few left the potential's cell as it was.", "In our tests the cohesive energies of 22 transition metals missed by 0.4 eV per atom on average, and a compound carries its elements' errors in proportion.", "The states at the Fermi level are averaged over about 0.1 eV.", "The formation energy is relative to hcp Mg, fcc Au and hcp Zn."], "structure": {"cell": {"a": 4.463, "c": 5.903}, "sites": [["Mg", "2a", 0, 0, 0], ["Au", "2c", "1/3", "2/3", 0.25], ["Zn", "2d", "1/3", "2/3", 0.75]], "relaxed_in": "r²SCAN", "before_relaxation": {"source": "a calculated one from the Alexandria database", "space_group": "P6_3/mmc", "cell": {"a": 4.518, "c": 5.956}, "sites": [["Mg", "2a", 0, 0, 0], ["Au", "2c", "1/3", "2/3", 0.25], ["Zn", "2d", "1/3", "2/3", 0.75]]}}, "values": {"formation_energy_eV_per_atom": -0.419, "energy_above_hull_meV_per_atom": 0, "cohesive_energy_eV_per_atom": 2.62, "band_gap_eV": 0.0, "states_at_fermi_level_per_eV_per_atom": 0.26, "unenhanced_sommerfeld_coefficient_mJ_per_K2_per_mol_of_atoms": 0.62, "density_g_per_cm3": 9.35, "volume_Å3_per_atom": 16.97, "magnetic_order": "none", "formation_energy_with_spin_orbit_eV_per_atom": -0.431, "band_gap_with_spin_orbit_eV": 0.0, "states_at_fermi_level_with_spin_orbit_per_eV_per_atom": 0.27, "dimensions_of_bonding": 3, "is_polar": false, "nearest_neighbours_Å": {"Au–Zn": 2.58, "Mg–Mg": 2.95}, "neighbours": {"Mg": "2 Mg at 2.95 Å, 6 Au at 2.97 Å and 6 Zn at 2.97 Å", "Au": "5 Zn (3 at 2.58 and 2 at 2.95 Å) and 6 Mg at 2.97 Å", "Zn": "5 Au (3 at 2.58 and 2 at 2.95 Å) and 6 Mg at 2.97 Å"}, "shortest_distances_of_other_pairs_Å": {"Au–Au": 3.92, "Zn–Zn": 3.92}, "lowest_mixture_of_other_formulas": [{"formula": "MgAu", "space_group": "Pm-3m", "share_of_atoms": 0.444, "formation_energy_eV_per_atom": -0.61, "structure_is_from": "the Materials Project"}, {"formula": "Mg2AuZn3", "space_group": "R-3m", "share_of_atoms": 0.333, "formation_energy_eV_per_atom": -0.299, "structure_is_by_analogy": true}, {"formula": "AuZn3", "space_group": "Pm-3n", "share_of_atoms": 0.222, "formation_energy_eV_per_atom": -0.18, "structure_is_from": "the Materials Project"}], "energy_above_that_mixture_meV_per_atom": -8}, "notes_on_the_results": {"notes": ["Another structure of this formula, one from Alexandria in space group Cmcm, lies 2 meV per atom below the crystal, which counts as a tie, and its volume is about 4% larger.", "No lower state came from starting with parallel spins."]}, "run_times": {"relaxation_and_ground_state": ["The learned potential PET-MAD, first guess at the structure, which DFT may not use (6 atoms): 14 s on 4 vCPUs (AMD EPYC).", "Our DFT code, r²SCAN single point, 5 runs (6 atoms): from 6 s (384 k-points, light settings) to 17 s (100 k-points, spin-polarised) on 4 vCPUs (Intel Xeon), summing to 53 s.", "Our DFT code, r²SCAN relaxation (6 atoms, 486 k-points, 6 steps): 17 s on 4 vCPUs (Intel Xeon).", "Our DFT code, r²SCAN relaxation (6 atoms, 1,089 k-points, 5 steps): 7 s on 16 vCPUs (Intel Xeon).", "Our DFT code, r²SCAN single point with band energies (6 atoms, 567 k-points, bands at 182 k-points): 9 s on 4 vCPUs (AMD EPYC).", "Our DFT code, r²SCAN single point with density of states (6 atoms, 245 k-points, 1,960-point k-mesh for the density of states): 15 s on 4 vCPUs (Intel Xeon).", "Our DFT code, r²SCAN+SOC single point with density of states (6 atoms, 245 k-points, 1,960-point k-mesh for the density of states): 15 s on 16 vCPUs (Intel Xeon).", "Together these used 13 vCPU-minutes."]}}